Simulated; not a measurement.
{"step": "AlBr* + H* → Al* + HBr*", "face": "Al₃Ti(110)", "about": "Part of a network of reactions for the thermal atomic layer deposition of Al3Ti on itself. The slab was cut from the crystal at rev-vdW-DF2's lattice (a = 3.833, c = 8.610 Å), and is 8.1 Å thick, with its lowest 57% of atoms held and Al outermost. In rev-vdW-DF2 it had the lowest surface energy of 23 endings of 9 low-index faces that aren't polar, each in its smallest cell, at chemical potentials midway between those of the film's equilibria with its two neighbouring solids. In rev-vdW-DF2's tests of this slab with Cl, CO and an adatom, a finer k-mesh than the energies' moved an energy of adsorption by up to 0.03 eV (1.9%), a wider cell (where the site was the same) by 0.007 eV (0.5%), and more held layers by 0.07 eV (4.5%), where the percentages are of those energies' mean size.", "method": "Plane-wave PAW DFT in our DFT code. rev-vdW-DF2 made the structures and vibrations, from starts that learned potentials proposed, and r²SCAN+rVV10, optB88-vdW and RPBE are single points on those structures. optB88-vdW is close kin to rev-vdW-DF2, so their agreement shows little, and RPBE has no dispersion, so it binds large fragments too weakly. A star marks what is adsorbed. Each fragment is alone in its cell on a clean face, where a film that grows is crowded and rough. Energies are electronic, with no zero-point energy unless they say so. The slab is Al66Ti18, with its lowest 48 atoms held, in a cell of 1.40 nm² by 25 Å, with a dipole correction. Its k-mesh is 2×2 shifted for structures and 3×3 shifted for energies, which are extrapolated from a Gaussian smearing of 0.2 eV. Each energy had a search for lower electronic states. rev-vdW-DF2's also tested for a magnet, and the other methods have spin only where it found one. Wavenumbers are with the slab held still, so by the reduced mass the stretch of a bond to one of its atoms is too low, by up to about half where that atom is much the lighter. Reactants and products are each at their lowest found, and apart, from runs that aren't among those timed here. Atoms count as bonded within 1.22 times the sum of their covalent radii plus 0.1 Å, and hollows of different stacking aren't told apart.", "search": "The learned potential PET-MAD began 36 scans and 80 guesses with the bonds half made, and refined the lowest, which it also tried at 24 other places. Another learned potential climbed from 32 copies of the lowest tops. DFT tried 1 of the lowest paths, and a lower one may exist. Moves between sites and conformers are taken to be faster than the step. One calculator jumped between all these structures, which is the likely cause of any warning on its trajectory's energy.", "known_errors": ["Against 15 barriers of small molecules on Ru, Rh, Ir and NiAl, derived from measurements (three are those of functionals that match molecular beams, one of them RPBE), the mean absolute error was 0.41 eV (46% of the mean size) in rev-vdW-DF2, 0.50 (55%) in r²SCAN+rVV10, 0.35 (39%) in optB88-vdW and 0.16 (18%) in RPBE. On average rev-vdW-DF2 put the 7 from the gas 0.56 eV (77%) too low, the 5 splittings on the surface 0.29 eV (31%) too low and the 3 recombinations 0.28 eV (22%) too high. In rev-vdW-DF2, 29 differences between them of over 0.2 eV (0.87 on average) were 58% off, and 86% had the right sign. So rev-vdW-DF2 missed our pass mark (0.2 eV and 25%, with differences under 50% off and 85% right in sign). RPBE met it. Trends between faces are barely tested. No measured case had a halogen, a precursor or a large ligand, or was on Mo or a silicide.", "In all 26 whole reactions that were checked against tabulated enthalpies (of metal halides, carbonyls and RuO₄), all four methods put the way from the gaseous precursor to the film too far uphill, by a mean 1.6 to 1.9 eV a molecule (47% to 57% of the mean size). Their spread doesn't show this error, and how it's shared among the steps is unknown.", "A random 162 steps were searched again on PET-MAD alone, about three times as hard and from another seed. In rev-vdW-DF2 its top was over 0.1 eV lower (about 14% of a typical barrier) in 24, and that much higher in 11. Only 10 of the lower ones were converged saddles that lead to the products, and those were at most 0.5 eV lower.", "As a test of the program alone, VASP made r²SCAN+rVV10 single points on the same structures for 1099 steps of smaller fragments without spin. Its barriers differed from our DFT code's by a mean 0.004 eV (0.6% of their mean size), and by at most 0.03."], "outcome": "On the lowest proposed path DFT couldn't converge this step's saddle, so the barrier is only an estimate, which may be too high or too low. The top is no stationary point: DFT relaxed it with its reacting coordinates held where PET-MAD's path was highest, and with springs on any other bond within the adsorbate that was about to part. ", "reaction_energy_eV": {"rev-vdW-DF2": 1.62, "r²SCAN+rVV10": 1.79, "optB88-vdW": 1.65, "RPBE": 1.48, "range": "0.31 eV, 19% of their mean size (0.17 eV without RPBE)", "signs": "agree"}, "in_rev-vdW-DF2": {"apart": {"AlBr*": "Al to 4 Al and 1 Ti", "H*": "H to 2 Al and 1 Ti", "Al*": "Al to 5 Al", "HBr*": "no bond to the slab"}, "at_the_top": {"bonds_to_the_slab_Å": {"Al1–Al(s)": [2.67, 2.8, 2.82, 2.84, 2.84]}, "own_bonds_Å": {"Br2–H3": 1.63}, "bader_charge_e": -0.28, "bader_charges_e": {"Al1": 0.14, "Br2": -0.38, "H3": -0.05}, "work_function_eV": {"clean": 4.3, "with_it": 4.56}, "largest_move_of_a_slab_atom_Å": 0.26, "wavenumbers_cm-1": "143i 16 34 91 179 201 385 498 639", "structure_Å": "Al1 0.00 0.00 1.31; Br2 -2.53 0.57 2.94; H3 -2.74 1.05 1.40; Al(s) 0.09 -0.01 -1.36; Al(s) 1.41 -2.12 0.06; Al(s) -1.23 2.19 -0.02; Al(s) -1.26 -2.16 0.04; Al(s) 1.42 2.11 0.08"}}, "run_times": ["a search for a fragment's poses with the learned potential PET-MAD (86 atoms): 139 s on 16 vCPUs (Intel Xeon).", "a search for a step's saddles with the learned potential PET-MAD (87 atoms): 2,680 s on 16 vCPUs (AMD EPYC).", "rev-vdW-DF2 search for a saddle and its ends in our DFT code, with the learned potential PET-MAD choosing the steps, 2 runs (87 atoms): 826 to 5,617 s each on 16 vCPUs (Intel Xeon).", "rev-vdW-DF2 relaxation of a slab in our DFT code (84 atoms): 22 s on 16 vCPUs (AMD EPYC).", "rev-vdW-DF2 single point on a slab in our DFT code, with a search for lower electronic states, 3 runs (84 to 87 atoms): 16 to 228 s each on 16 vCPUs (AMD EPYC).", "r²SCAN+rVV10 single point on a slab in our DFT code, with a search for lower electronic states, 2 runs (84 to 87 atoms): 87 to 149 s each on 16 vCPUs (AMD EPYC, Intel Xeon).", "optB88-vdW single point on a slab in our DFT code, with a search for lower electronic states, 2 runs (84 to 87 atoms): 23 to 84 s each on 16 vCPUs (AMD EPYC, Intel Xeon).", "RPBE single point on a slab in our DFT code, with a search for lower electronic states, 2 runs (84 to 87 atoms): 21 to 25 s each on 16 vCPUs (AMD EPYC).", "searches for saddles and their ends with a learned potential, and not DFT (87 atoms): 16 s on one shared H100.", "rev-vdW-DF2 force constants of an adsorbate by finite differences in our DFT code (87 atoms): 176 s on 16 vCPUs (AMD EPYC)."]}